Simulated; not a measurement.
{"title": "The residual resistivity of MoSi2 (C11b) with vacancies on sites of Si, 12.2 for each 100 of all its sites, which is 18% of its Si sites", "composition, at.%": {"Mo": 38.0, "Si": 62.0}, "the perfect crystal": "MoSi2 (C11b), I4/mmm (139)", "series": ["The residual resistivity of MoSi2 (C11b) with vacancies on sites of Si", "The residual resistivity of MoSi2 (C11b) with defects, about 12 for each 100 of all the crystal's sites", "The residual resistivity of silicides with vacancies on sites of Si, about 12 for each 100 of all the crystal's sites"], "method": "The Kubo–Greenwood formula, summed by our own script on the levels and velocities of plane-wave PAW DFT in VASP 6.6.1, in r²SCAN, PBEsol and LDA, all on structures that PBEsol relaxed at 400 eV on 2×2×2 k-points. Each method has one self-consistent run on each cell, on 8 other inequivalent k-points, at 400 eV, with a Gaussian smearing of 0.1 eV and the PBE PAW datasets Si and Mo. The runs have no spin, and no moments were tried. A periodic cell conducts perfectly by itself, so each one's conductivity, as a mean over directions, was summed with an added scattering rate η of 0.1 to 0.5 eV (a Lorentzian's half width), and fitted to 1/(ρ + aη) + cη. The result is the cells' mean ρ, and the extrapolation is our own. The atoms are at rest, so it leaves out phonons, as well as grain boundaries, surfaces, spin–orbit coupling and localisation beyond the cell.", "structures found by": "Three supercells of different shapes each had 63 Mo and 126 Si sites. In each, 23 random Si atoms were taken out. Each cell was shaken and relaxed on the learned potential PET-MAD, and PBEsol then relaxed its atoms and its cell. The disorder is frozen in, and wasn't annealed. We didn't calculate whether the crystal would hold so much, or would hold it in this form, so a real film may instead have other defects, clusters or a second phase.", "our tests": "We compared about 680 of our results with about 3 defects for each 100 sites, in PBEsol, with the dilute limit by another method and program, which they needn't match exactly. In hosts with ample carriers, about 530 defects with no spin gave a median of 0.99 times that limit, with four fifths between 0.78 and 1.22 times, and all between 0.3 and 2.5. Another 70 weak scatterers, whose limit is under 5 µΩ·cm, gave 0.8 to 2.3 times, and 34 that were run with spin 0.2 to 1.9. In semimetals and other hosts with few carriers, 46 gave 0.1 to 3.3 times. That leaves out the cases that we call unresolved and ten whose guests lay in another place, and no larger amount was compared. The functionals share these errors, so their spread is no bound on them.", "lab check": "This method narrowly passed its lab check on crystals. r²SCAN (or PBEsol, for three with moments) was off by a factor of 1.32 on average, where our limit for passing is 1.35, against the measured residual resistivities of 21 crystals with 2 to 26% of vacancies or solutes. It gave 0.6 to 1.3 times the measured value, but 3.5 times for one nitride whose perfect crystal is unstable. It put in the right order all ten pairs that differ only in amount, and whose measured values differ by over 20%. None had interstitials or exchanged atoms, and none was of NiAl, TiN, Ru, Mo, Rh or Ir.", "doubts": ["Some of these results are doubtful; see the notes after them."], "results": {"r²SCAN": {"the residual resistivity, in µΩ·cm": 264, "the same from each cell alone, µΩ·cm": [194, 225, 373], "the same from η of 0.2 to 0.6 eV, µΩ·cm": 262, "the same for the perfect crystal, which should give zero, µΩ·cm": 3.7, "states at the Fermi level, per eV and atom": 0.45, "the perfect crystal's states there": 0.068}, "PBEsol": {"the residual resistivity, in µΩ·cm": 246, "the same from each cell alone, µΩ·cm": [184, 208, 345], "the same from η of 0.2 to 0.6 eV, µΩ·cm": 244, "the same for the perfect crystal, which should give zero, µΩ·cm": 3.2, "states at the Fermi level, per eV and atom": 0.49, "the perfect crystal's states there": 0.081}, "LDA": {"the residual resistivity, in µΩ·cm": 243, "the same from each cell alone, µΩ·cm": [182, 205, 342], "the same from η of 0.2 to 0.6 eV, µΩ·cm": 241, "the same for the perfect crystal, which should give zero, µΩ·cm": 3.1, "states at the Fermi level, per eV and atom": 0.5, "the perfect crystal's states there": 0.082}}, "the methods' range, as % of their mean": 8, "the resistivity over the number of defects for each 100 of all the sites, µΩ·cm": {"r²SCAN": 22, "PBEsol": 20, "LDA": 20}, "each element's rough share of the states at the Fermi level within the atoms' spheres, in r²SCAN, %": {"Mo": 90, "Si": 10}, "the relaxed cells, in PBEsol": {"density, g/cm³": 6.22, "the perfect crystal's density, g/cm³": 6.35, "swelling over the perfect crystal with as many sites, % by volume (unsure by 0.5 points or more)": -4.8, "the largest principal strain of any cell against the perfect crystal, at equal volumes, % (unsure by up to 2 points)": 6.3, "rms move of the atoms from their sites, Å": 0.27, "shortest and typical distance from an atom of the first element to the nearest of the second, Å": {"Mo–Mo": [2.51, 3.04], "Mo–Si": [2.36, 2.51], "Si–Si": [2.3, 2.52]}}, "the first cell": {"vectors, Å": [[-10.912, 4.687, 3.825], [6.294, 9.35, 7.848], [1.475, 7.878, -11.797]], "atoms, Å": [["Si", 1.52, 7.86, -6.62], ["Si", -1.64, 10.99, -9.19], ["Si", 0.01, 6.26, -5.33], ["Si", -0.08, 6.19, -2.67], ["Si", 1.56, 10.86, -9.13], ["Si", 1.44, 10.97, -6.61], ["Si", 1.49, 4.72, -1.25], ["Si", -6.31, 12.56, -5.3], ["Si", -6.27, 12.51, -2.69], ["Si", -6.27, 6.22, 2.59], ["Si", -6.29, 6.3, 5.21], ["Si", -4.59, 7.89, -1.43], ["Si", -4.7, 7.81, 1.26], ["Si", -3.15, 9.38, -5.27], ["Si", -3.16, 12.52, -5.35], ["Si", -3.16, 12.52, -2.72], ["Si", -3.1, 6.27, 2.55], ["Si", -3.08, 6.2, 5.14], ["Si", -1.69, 7.92, -1.46], ["Si", -1.52, 7.86, 1.27], ["Si", -0.06, 9.39, -5.31], ["Si", -0.08, 9.37, -2.69], ["Si", -0.09, 12.53, -5.36], ["Si", -0.01, 12.59, -2.68], ["Si", 0.1, 6.28, 2.43], ["Si", 0.05, 6.3, 5.15], ["Si", 1.47, 7.78, -1.21], ["Si", 3.08, 9.41, -5.24], ["Si", 3.04, 9.44, -2.6], ["Si", 3.06, 12.5, -5.27], ["Si", 3.18, 6.3, 2.66], ["Si", 4.6, 14.15, -6.53], ["Si", -7.82, 10.93, -1.39], ["Si", -7.86, 10.95, 1.24], ["Si", -6.28, 15.68, -2.8], ["Si", -6.27, 9.41, 2.59], ["Si", -6.32, 9.36, 5.22], ["Si", -4.6, 10.88, -1.41], ["Si", -4.7, 10.98, 1.24], ["Si", -4.7, 7.83, 6.49], ["Si", -3.18, 15.69, -2.69], ["Si", -3.1, 9.43, 2.57], ["Si", -3.04, 9.43, 5.16], ["Si", -1.64, 10.91, -1.41], ["Si", -1.51, 11.06, 1.24], ["Si", -1.46, 7.86, 6.47], ["Si", 0.03, 15.67, -2.69], ["Si", 0.05, 9.44, 2.59], ["Si", 1.49, 11.03, -1.37], ["Si", 1.44, 11.04, 1.24], ["Si", 1.51, 7.93, 6.45], ["Si", 3.12, 9.43, 5.19], ["Si", 4.61, 10.95, -1.31], ["Si", 6.13, 15.67, -5.18], ["Si", 5.93, 15.77, -2.58], ["Si", -6.3, 12.52, 2.58], ["Si", -6.29, 12.63, 5.2], ["Si", -4.74, 14.12, -1.39], ["Si", -4.68, 14.17, 1.23], ["Si", -4.81, 17.28, -1.27], ["Si", -4.65, 11.03, 6.48], ["Si", -3.18, 18.83, -2.64], ["Si", -3.16, 12.52, 2.56], ["Si", -3.07, 12.69, 5.26], ["Si", -1.6, 14.15, -1.34], ["Si", -1.6, 17.24, -1.37], ["Si", -1.58, 17.18, 1.2], ["Si", -1.49, 10.96, 6.47], ["Si", -0.01, 18.82, -2.65], ["Si", 0.04, 12.49, 5.11], ["Si", 1.57, 14.11, 1.13], ["Si", 1.65, 17.23, -1.37], ["Si", 1.63, 17.17, 1.19], ["Si", 1.62, 11.04, 6.46], ["Si", 1.59, 11.09, 9.14], ["Si", 3.15, 12.37, 2.47], ["Si", 3.23, 12.46, 5.12], ["Si", 4.96, 13.86, -1.45], ["Si", 4.77, 14.01, 1.2], ["Si", -1.56, 7.77, -6.73], ["Si", 4.85, 11.02, 6.48], ["Si", -0.12, 9.46, -10.45], ["Si", 6.3, 12.39, 2.62], ["Si", -4.6, 14.05, 9.11], ["Si", -3.03, 15.6, 2.46], ["Si", -2.89, 15.34, 5.26], ["Si", -1.55, 20.33, -1.33], ["Si", -7.9, 10.98, -6.54], ["Si", -7.83, 4.73, 1.21], ["Si", 0.05, 15.58, 2.48], ["Si", -0.03, 15.49, 5.17], ["Si", -4.69, 10.97, -6.69], ["Si", -4.67, 4.7, -1.37], ["Si", -4.64, 4.66, 1.25], ["Si", -3.11, 6.23, -5.39], ["Si", -3.12, 6.23, -2.72], ["Si", -9.33, 9.28, -2.73], ["Si", -9.47, 6.29, 2.57], ["Si", -7.88, 14.13, -6.59], ["Si", -7.8, 7.74, -1.37], ["Si", -7.88, 7.8, 1.26], ["Si", -6.31, 9.37, -5.32], ["Si", -6.21, 9.36, -2.71], ["Mo", 7.7, 17.22, -3.91], ["Mo", -3.01, 3.18, -0.09], ["Mo", -1.57, 4.65, -4.1], ["Mo", 0.2, 6.12, -7.96], ["Mo", -0.03, 3.27, 0.18], ["Mo", -9.38, 9.38, -0.13], ["Mo", -6.38, 12.59, -7.91], ["Mo", -6.2, 6.27, -0.04], ["Mo", -4.72, 7.75, -4.04], ["Mo", -3.09, 9.41, -7.9], ["Mo", -4.67, 4.71, 3.85], ["Mo", -3.08, 6.26, -0.05], ["Mo", -1.57, 7.77, -4.05], ["Mo", -0.1, 9.41, -7.9], ["Mo", -1.44, 4.72, 3.76], ["Mo", -0.49, 5.97, -0.1], ["Mo", 1.51, 7.81, -3.93], ["Mo", -7.84, 14.09, -3.98], ["Mo", 3.07, 12.57, -7.86], ["Mo", 3.06, 6.27, 0.05], ["Mo", -7.8, 10.92, -3.97], ["Mo", -7.86, 7.84, 3.82], ["Mo", -6.27, 9.37, -0.05], ["Mo", -4.74, 10.98, -4.04], ["Mo", -4.67, 7.84, 3.87], ["Mo", -3.13, 9.4, 0.03], ["Mo", -1.6, 10.97, -3.97], ["Mo", -1.53, 7.82, 3.84], ["Mo", -0.04, 9.4, -0.08], ["Mo", 1.48, 10.97, -3.99], ["Mo", 1.62, 7.83, 3.9], ["Mo", 3.06, 9.46, -0.02], ["Mo", 4.6, 10.95, -3.93], ["Mo", 4.7, 7.87, 4.0], ["Mo", -6.27, 12.52, -0.06], ["Mo", -4.69, 14.08, -3.99], ["Mo", -4.7, 17.32, -3.96], ["Mo", -4.69, 10.99, 3.89], ["Mo", -3.15, 12.56, -0.08], ["Mo", -1.59, 14.14, -4.02], ["Mo", -3.07, 9.39, 7.8], ["Mo", -1.54, 11.03, 3.85], ["Mo", -0.04, 12.59, -0.13], ["Mo", 1.53, 14.11, -4.05], ["Mo", 1.58, 17.3, -3.92], ["Mo", 1.63, 10.9, 3.85], ["Mo", 3.13, 12.58, -0.12], ["Mo", 4.36, 14.26, -3.93], ["Mo", 3.13, 9.48, 7.75], ["Mo", 4.76, 10.82, 3.87], ["Mo", -4.62, 17.0, 3.93], ["Mo", -4.7, 14.14, 3.81], ["Mo", -3.18, 15.71, -0.11], ["Mo", -3.05, 12.45, 7.86], ["Mo", -1.49, 14.01, 3.69], ["Mo", 0.0, 15.66, -0.11], ["Mo", 0.05, 12.52, 7.73], ["Mo", 1.63, 14.02, 3.82], ["Mo", 3.24, 15.54, -0.16], ["Mo", -3.22, 18.84, -0.02], ["Mo", -3.15, 15.61, 7.81], ["Mo", -1.53, 17.11, 3.85], ["Mo", -0.02, 18.74, -0.06]]}, "notes_on_the_results": {"doubts": ["In r²SCAN, PBEsol and LDA the cells differ so much that the value is over 15% unsure.", "The perfect crystal has few or slow carriers, which so few k-points sample poorly, so with few or weak defects the value may be off severalfold.", "In the relaxation up to 13% of a cell's atoms on sites moved by over 0.6 Å, so the lattice has partly rebuilt itself, and the name says only how it began.", "A cell changed its shape by 6%, which a film's surroundings might not allow.", "A relaxation stopped early, with forces of up to 0.42 eV/Å and pressures of up to 0.1 GPa."]}, "run_times": ["relaxations with the learned potential PET-MAD, and not DFT, 4 runs (166 to 189 atoms): 37 to 90 s each on 4 vCPUs (AMD EPYC, Intel Xeon).", "PBEsol relaxation, in VASP, 8 runs (166 to 189 atoms): 218 to 4,204 s each on 32 vCPUs (AMD EPYC, Intel Xeon).", "r²SCAN single point with optical matrix elements, in VASP, 6 runs (166 to 189 atoms): 730 to 2,052 s each on 32 vCPUs (AMD EPYC, Intel Xeon).", "PBEsol single point with optical matrix elements, in VASP, 6 runs (166 to 189 atoms): 627 to 1,412 s each on 32 vCPUs (AMD EPYC).", "LDA single point with optical matrix elements, in VASP, 6 runs (166 to 189 atoms): 639 to 1,080 s each on 32 vCPUs (AMD EPYC, Intel Xeon)."]}